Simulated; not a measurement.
{"formula": "Li6Mn5SbO12", "space_group": "C2", "property": "orbital make-up of the electronic states", "method": {"name": "r²SCAN+U (U = 1.7 eV on Mn), with Löwdin's projections of the states", "program": "our DFT code", "known_error": "In our tests on eleven compounds of Cr to Ni, VASP's U, which acts on other orbitals than our DFT code's, gave the d states 1 to 9 points more of the valence edge, in one made the lowest empty state another band's, and moved the d states' centre up by up to 0.4 eV and the anion's p down by up to 0.6 in the five where those were compared, while another choice of orbitals often changes a share by 10 to 60% of itself."}, "notes": ["Our DFT code projects the states on free atoms' orbitals, made orthogonal by Löwdin's method, and our own script averages over energy, so counts and shares are approximate.", "A shell's centre is the mean energy of the middle 80% of its filled states, over all its element's atoms, and its marks are the means around their 10% and 90% points. Its count includes its share of the bonds, so a formally empty shell has one too.", "What a shell has below the lowest energy that is counted, as in the 2s bands of N, O and F, is left out, so its count can be short.", "Energies are from the valence-band top, and states are counted down to −12 eV, or −17 for Sb 5s. A shell may have gaps between its marks, so its centre is a mean and needn't be a level. Weight in a distant band can pull a mark far out, and the centre too.", "The U lowers the filled states of the shell that it acts on and raises the empty ones, so these figures depend on its size.", "The shares of the highest filled and the lowest empty state are means over any states that are degenerate with them. Those within 0.3 eV can differ, since a flatter band nearby can outweigh that state.", "The rest of the states lies in shells that aren't named, such as most elements' outer s, or in no orbital, as between the atoms. Most metals' empty p shells aren't projected on, so their neighbours' counts and shares take in part of that weight.", "These states are calculated without spin–orbit coupling, which would split Sb 5p.", "The remaining notes are on the crystal's structure and ground state.", "In our tests on oxides, the gap in r²SCAN with a U missed measured ones by 0.5 eV on average, and was about as often too wide as too narrow.", "r²SCAN+U can choose the wrong magnetic order, or give one to a crystal that really has none."], "caution": "The crystal's structure or ground state is in some doubt; see the notes after the results.", "structure": {"cell": {"a": 5.479, "b": 8.926, "c": 10.383, "beta": 99.26}, "sites": [["Li", "4c", 0.2401, 0, 0.7839], ["Li", "4c", 0.2539, 0.1648, 0.212], ["Li", "4c", 0.2448, 0.3265, 0.7844], ["Mn", "2a", 0, 0.3304, 0], ["Mn", "2a", 0, 0.6646, 0], ["Mn", "2a", 0, 0.9966, 0], ["Mn", "2b", 0, 0.1603, 0.5], ["Mn", "2b", 0, 0.8276, 0.5], ["Sb", "2b", 0, 0.4964, 0.5], ["O", "4c", 0.0914, 0.497, 0.8918], ["O", "4c", 0.0975, 0.8174, 0.8831], ["O", "4c", 0.0997, 0.1774, 0.8846], ["O", "4c", 0.1688, 0.3253, 0.6011], ["O", "4c", 0.1867, 0.647, 0.6103], ["O", "4c", 0.2107, 0.006, 0.6]], "relaxed_in": "r²SCAN+U (U = 1.7 eV on Mn)", "starting_structure": "a calculated one from the Materials Project"}, "values": {"filled_shells": {"Mn 3d": {"electrons_per_atom": 5.0, "centre_eV": -3.83, "lower_mark_eV": -6.2, "upper_mark_eV": -1.2}, "Sb 5s": {"electrons_per_atom": 0.7, "centre_eV": -9.43, "lower_mark_eV": -9.5, "upper_mark_eV": -7.9}, "Sb 5p": {"electrons_per_atom": 1.1, "centre_eV": -6.37, "lower_mark_eV": -7.0, "upper_mark_eV": -4.2}, "O 2p": {"electrons_per_atom": 5.2, "centre_eV": -4.12, "lower_mark_eV": -6.3, "upper_mark_eV": -2.2}}, "shares_within_0.3_eV_of_the_valence_band_top_percent": {"Mn 3d": 51, "O 2p": 44, "the rest": 4}, "shares_within_0.3_eV_of_the_conduction_band_bottom_percent": {"Mn 3d": 53, "O 2p": 40, "the rest": 7}, "shares_of_the_highest_filled_state_percent": {"Mn 3d": 50, "O 2p": 46, "the rest": 4}, "shares_of_the_lowest_empty_state_percent": {"Mn 3d": 53, "O 2p": 38, "Sb 5p": 1, "the rest": 8}}, "ground_state": {"method": "r²SCAN+U", "program": "our DFT code", "energy_above_hull_meV_per_atom": 57, "magnetic_order": "antiferromagnetic"}, "notes_on_the_results": {"notes": ["The remaining notes are on the crystal's structure and ground state.", "The electrons with a U may settle in several states, and this is the lowest that a search found in this cell."]}, "run_times": {"this_property": ["Our DFT code, r²SCAN+U single point with density of states (48 atoms, 72 k-points, 462-point k-mesh for the density of states, spin-polarised): 25 min on 16 vCPUs (Intel Xeon)."]}}